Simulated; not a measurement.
{"formula": "C16H16BeN2O3", "space_group": "P-1", "property": "refractive index and optical absorption", "method": {"name": "r²SCAN+rVV10 by independent particles, moved to HSE06's gap, without excitons, local fields, phonons or spin–orbit coupling", "program": "dft", "known_error": "In our tests on three crystals of molecules or rare-gas atoms the refractive index was 6 to 9% too high, partly because their relaxed cells are denser than the measured ones."}, "notes": ["Local fields, which are strong in a molecule or a molecular ion, would lower the index most along its bonds, and can halve the birefringence, though they hardly changed a carbonate's.", "The onsets rest on HSE06's gap, which is too narrow in such crystals, and leave out excitons, which lower a real edge and so take back much of that error, or reverse it. In our two tests, that gap lay 0.3 and 0.4 eV above the measured edge of absorption.", "Coordinates of k are in the reciprocal axes of the conventional cell.", "The remaining notes are on the crystal's structure and ground state.", "In a crystal of molecules, the gap in r²SCAN+rVV10 was typically 35 to 45% narrower than by G₀W₀ in our tests."], "values": {"refractive_index_at_long_wavelengths": 1.81, "electronic_permittivity": 3.28, "refractive_index_at_589_nm": 1.89, "refractive_index_at_589_nm_by_polarisation": {"at 20° from b": 1.75, "at 26° from a": 1.79, "at 26° from c": 2.11}, "birefringence_at_long_wavelengths": 0.312, "birefringence_at_589_nm": 0.353, "abbe_number": 12, "onset_of_direct_absorption_at_1_per_μm_eV": 3.26, "onset_above_band_gap_eV": 0.06, "onset_of_direct_absorption_at_10_per_μm_eV": 3.49, "direct_absorption_at_589_nm_per_μm": 0, "efficiency_of_an_ideal_solar_cell_0.5_μm_thick_by_direct_absorption_percent": 2.5}, "structure": {"cell": {"a": 8.492, "b": 8.662, "c": 10.013, "alpha": 107.33, "beta": 92.21, "gamma": 96.75}, "sites": [["N", "2i", 0.0182, 0.2656, 0.4876], ["N", "2i", 0.2104, 0.0127, 0.4808], ["H", "2i", -0.0013, 0.6422, 0.2967], ["H", "2i", 0.011, 0.9326, 0.3419], ["H", "2i", 0.0719, 0.6764, 0.0683], ["H", "2i", 0.1643, 0.6601, 0.6095], ["H", "2i", 0.1854, 0.6564, 0.8389], ["H", "2i", 0.1777, 0.6593, 0.3983], ["H", "2i", 0.1866, 0.8665, 0.2728], ["H", "2i", 0.2018, 0.25, 0.8971], ["H", "2i", 0.3169, 0.8503, 0.5593], ["H", "2i", 0.3289, 0.5873, 0.0167], ["H", "2i", 0.3619, 0.2051, 0.0887], ["H", "2i", 0.3508, 0.8842, 0.0375], ["H", "2i", 0.3919, 0.525, 0.6106], ["H", "2i", 0.4763, 0.9163, 0.7656], ["H", "2i", 0.4811, 0.4934, 0.1837], ["H", "2i", 0.4753, 0.3281, 0.3742], ["Be", "2i", 0.2072, 0.2105, 0.4814], ["C", "2i", -0.0031, 0.3012, 0.0156], ["C", "2i", 0.0235, 0.2863, 0.2529], ["C", "2i", 0.0468, 0.7, 0.6174], ["C", "2i", 0.0658, 0.6867, 0.8573], ["C", "2i", 0.0731, 0.7196, 0.3896], ["C", "2i", 0.1186, 0.8846, 0.3656], ["C", "2i", 0.1513, 0.2609, 0.9969], ["C", "2i", 0.1813, 0.2483, 0.2349], ["C", "2i", 0.2423, 0.2353, 0.1039], ["C", "2i", 0.3043, 0.9768, 0.5685], ["C", "2i", 0.3994, 0.0978, 0.6816], ["C", "2i", 0.4054, 0.6767, 0.1004], ["C", "2i", 0.4071, 0.2673, 0.6968], ["C", "2i", 0.4176, 0.8429, 0.1117], ["C", "2i", 0.4864, 0.0461, 0.779], ["C", "2i", 0.4904, 0.6223, 0.194], ["O", "2i", 0.2684, 0.2282, 0.3375], ["O", "2i", 0.3213, 0.3212, 0.6129], ["O", "2i", 0.4099, 0.6406, 0.6173]], "relaxed_in": "r²SCAN+rVV10", "starting_structure": "a measured one from the Crystallography Open Database"}, "ground_state": {"method": "r²SCAN+rVV10", "program": "dft", "energy_above_hull_meV_per_atom": 178, "magnetic_order": "none"}, "notes_on_the_results": {"notes": ["Every transition is moved up by 0.74 eV, which makes the least direct gap 3.22 eV, as in HSE06. The band gap in HSE06 is 3.20 eV, and without phonons nothing is absorbed between the two.", "The transition across r²SCAN+rVV10's least direct gap, at the zone-boundary point k = (0, 0.5, 0), is forbidden or nearly so: its Kane energy 2|p|²/m is under 0.01 eV. The first transition at that point whose mean Kane energy is 1 eV or more lies 1.38 eV higher.", "Some polarisation reaches 1 per μm at 3.23 eV, and at 3.51 eV all of them do, a spread of 0.28 eV. The first polarisation lies at 42° from b and the last at 15° from c, 86° apart.", "Up to 10 eV, the mean ε₂, smoothed by 0.1 eV, has peaks of 2.1 at 3.8 eV, 4.2 at 4.6 eV, 3.2 at 6.2 eV and 1.1 at 8.6 eV.", "Sunlight (AM1.5G) offers 1.1 mA/cm² above the band gap of 3.20 eV, of which a film 500 nm thick on a mirror, with no reflection at its front, absorbs 0.9. With only the radiative loss of a perfect absorber with that gap, a film's efficiency would be 2.5%."]}, "run_times": {"this_property": ["HSE06 single point with band energies (76 atoms, 18 k-points, bands at 7 k-points): 60 s on 32 vCPUs (Intel Xeon).", "r²SCAN+rVV10 single point with independent-particle optics (76 atoms, 36 k-points, 285 bands, k·p interpolation between the k-points): 83 s on 16 vCPUs (Intel Xeon).", "r²SCAN+rVV10 single point with independent-particle optics (76 atoms, 36 k-points, 1 k-point for the optics, 97 empty bands): 64 s on 16 vCPUs (Intel Xeon).", "Together these used 71 vCPU-minutes."]}}